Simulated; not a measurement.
{"series": "Light impurities in MoSi₂, between the sites", "what_changes": "the guest", "about": "These values are gathered from the members' own records, and the series may have further members that aren't given here. A pair of members is compared in the methods that have both. The methods disagree on it if two put it in opposite orders, each by more than any stated margin, and it's otherwise too close to tell if one is within that margin. Signs are counted likewise. A percentage is null where the mean size is within the margin. Agreement between methods doesn't show that they're right.", "quantities": [{"quantity": "the static solution energy from the guest's element, in eV", "methods_and_checks": ["Calculated in VASP, in an ideal crystal, at r²SCAN's structures, which began from learned potentials' searches. The other methods are single points. We found no sound measurement for this sort of guest and host, so these values are unchecked."], "members": [{"member": "H", "note": "The guest's element is taken as H₂ gas. Its own record lists a doubt.", "r²SCAN": 1.23, "r²SCAN+rVV10": 1.2, "PBEsol": 0.98, "RPBE": 1.29}, {"member": "He", "note": "The guest's element is taken as He gas. Its own record lists a doubt.", "r²SCAN": 5.83, "r²SCAN+rVV10": 5.82, "PBEsol": 5.4, "RPBE": 5.65}, {"member": "B", "note": "The guest's element is taken as α-rhombohedral B. Its own record lists a doubt.", "r²SCAN": 2.08, "r²SCAN+rVV10": 2.08, "PBEsol": 2.05, "RPBE": 2.05}, {"member": "N", "note": "The guest's element is taken as N₂ gas. Its own record lists a doubt.", "r²SCAN": 3.08, "r²SCAN+rVV10": 2.98, "PBEsol": 2.61, "RPBE": 3.15}, {"member": "O", "note": "The guest's element is taken as O₂ gas. Its own record lists a doubt.", "r²SCAN": 1.17, "r²SCAN+rVV10": 1.08, "PBEsol": 0.92, "RPBE": 1.44}, {"member": "F", "note": "The guest's element is taken as F₂ gas. Its own record lists a doubt.", "r²SCAN": 2.34, "r²SCAN+rVV10": 2.32, "PBEsol": 2.53, "RPBE": 2.76}, {"member": "P", "note": "The guest's element is taken as P₂ gas, which is not its standard state. Its own record lists a doubt.", "r²SCAN": 4.75, "r²SCAN+rVV10": 4.59, "PBEsol": 4.25, "RPBE": 4.7}, {"member": "S", "note": "The guest's element is taken as S₂ gas, which is not its standard state. Its own record lists a doubt.", "r²SCAN": 5.89, "r²SCAN+rVV10": 5.73, "PBEsol": 5.29, "RPBE": 5.79}, {"member": "Cl", "note": "The guest's element is taken as Cl₂ gas. Its own record lists a doubt.", "r²SCAN": 8.25, "r²SCAN+rVV10": 8.12, "PBEsol": 7.55, "RPBE": 8.0}, {"member": "Br", "note": "The guest's element is taken as Br₂ gas, which is not its standard state. In its lowest form the guest has taken a host atom's site, and pushed that atom out. In the lowest interstitial at least one of the host's atoms has left its own site, which may take a high barrier. The values assume that such an atom stays near, though it may go off altogether and leave the guest with a vacancy. Its own record lists a doubt.", "r²SCAN": 9.3, "r²SCAN+rVV10": 9.16, "PBEsol": 8.76, "RPBE": 9.1}, {"member": "I", "note": "The guest's element is taken as I₂ gas, which is not its standard state. In its lowest form the guest has taken a host atom's site, and pushed that atom out. Its own record lists a doubt.", "r²SCAN": 10.57, "r²SCAN+rVV10": 10.37, "PBEsol": 9.75, "RPBE": 10.17}], "agreement": {"margin": 0.03, "all methods": {"on_each_member's_sign": {"agree": 11, "disagree": 0}, "on_each_pair's_order": {"agree": 53, "disagree": 2}}, "r²SCAN+rVV10 against r²SCAN": {"on_each_member's_sign": {"agree": 11, "disagree": 0}, "on_each_pair's_order": {"agree": 54, "disagree": 1}, "mean_difference": -0.0945, "mean_absolute_difference_as_percent_of_the_mean_size": 1.9, "mean_absolute_difference_in_changes_between_members_as_percent_of_their_mean_size": 2.1}, "PBEsol against r²SCAN": {"on_each_member's_sign": {"agree": 11, "disagree": 0}, "on_each_pair's_order": {"agree": 54, "disagree": 1}, "mean_difference": -0.4, "mean_absolute_difference_as_percent_of_the_mean_size": 8.8, "mean_absolute_difference_in_changes_between_members_as_percent_of_their_mean_size": 8.8}, "RPBE against r²SCAN": {"on_each_member's_sign": {"agree": 11, "disagree": 0}, "on_each_pair's_order": {"agree": 54, "disagree": 1}, "mean_difference": -0.0355, "mean_absolute_difference_as_percent_of_the_mean_size": 3.7, "mean_absolute_difference_in_changes_between_members_as_percent_of_their_mean_size": 7.0}}}, {"quantity": "the static migration barrier in the easiest direction, in eV", "methods_and_checks": [{"for": ["H"], "about": "Calculated in VASP, in an ideal crystal, at r²SCAN's structures, which began from learned potentials' searches. The other methods are single points. A check against measurements of hydrogen in compounds had too few cases for a verdict."}, {"for": ["He", "F", "P", "S", "Cl", "Br", "I"], "about": "Calculated in VASP, in an ideal crystal, at r²SCAN's structures, which began from learned potentials' searches. The other methods are single points. We found no sound measurement for this sort of guest and host, so these values are unchecked."}, {"for": ["B", "N", "O"], "about": "Calculated in VASP, in an ideal crystal, at r²SCAN's structures, which began from learned potentials' searches. The other methods are single points. A check against measurements of B, C, N or O in compounds had too few cases for a verdict."}], "members": [{"member": "H", "note": "Its own record lists a doubt.", "r²SCAN": 0.36, "r²SCAN+rVV10": 0.37, "PBEsol": 0.42, "RPBE": 0.36}, {"member": "He", "note": "With vacancies in equilibrium, r²SCAN has at most about 10^-14 of the guests as interstitials at 400 °C. Its own record lists a doubt.", "r²SCAN": 0.3, "r²SCAN+rVV10": 0.31, "PBEsol": 0.4, "RPBE": 0.35}, {"member": "B", "note": "With vacancies in equilibrium, r²SCAN has at most about 10^-4 of the guests as interstitials at 400 °C. Its own record lists a doubt.", "r²SCAN": 2.41, "r²SCAN+rVV10": 2.45, "PBEsol": 2.19, "RPBE": 2.03}, {"member": "N", "note": "Its own record lists a doubt.", "r²SCAN": 0.98, "r²SCAN+rVV10": 1.0, "PBEsol": 1.1, "RPBE": 0.99}, {"member": "O", "note": "Its own record lists a doubt.", "r²SCAN": 0.9, "r²SCAN+rVV10": 0.91, "PBEsol": 0.92, "RPBE": 0.85}, {"member": "F", "note": "With vacancies in equilibrium, r²SCAN has at most about 10^-14 of the guests as interstitials at 400 °C. Its own record lists a doubt.", "r²SCAN": 0.56, "r²SCAN+rVV10": 0.54, "PBEsol": 0.37, "RPBE": 0.41}, {"member": "P", "note": "With vacancies in equilibrium, r²SCAN has at most about 10^-40 of the guests as interstitials at 400 °C. Its own record lists a doubt.", "r²SCAN": 1.28, "r²SCAN+rVV10": 1.34, "PBEsol": 1.43, "RPBE": 1.25}, {"member": "S", "note": "With vacancies in equilibrium, r²SCAN has at most about 10^-36 of the guests as interstitials at 400 °C. Its own record lists a doubt.", "r²SCAN": 1.07, "r²SCAN+rVV10": 1.11, "PBEsol": 1.04, "RPBE": 0.92}, {"member": "Cl", "note": "With vacancies in equilibrium, r²SCAN has at most about 10^-34 of the guests as interstitials at 400 °C. Its own record lists a doubt.", "r²SCAN": 1.26, "r²SCAN+rVV10": 1.28, "PBEsol": 1.5, "RPBE": 1.3}, {"member": "Br", "note": "In its lowest form the guest has taken a host atom's site, and pushed that atom out. In the lowest interstitial at least one of the host's atoms has left its own site, which may take a high barrier. The values assume that such an atom stays near, though it may go off altogether and leave the guest with a vacancy. With vacancies in equilibrium, r²SCAN has at most about 10^-35 of the guests as interstitials at 400 °C. Its own record lists a doubt.", "r²SCAN": 1.69, "r²SCAN+rVV10": 1.7, "PBEsol": 1.48, "RPBE": 1.48}, {"member": "I", "note": "In its lowest form the guest has taken a host atom's site, and pushed that atom out. With vacancies in equilibrium, r²SCAN has at most about 10^-38 of the guests as interstitials at 400 °C. Its own record lists a doubt.", "r²SCAN": 3.44, "r²SCAN+rVV10": 3.5, "PBEsol": 3.47, "RPBE": 3.27}], "agreement": {"margin": 0.03, "all methods": {"on_each_member's_sign": {"agree": 11, "disagree": 0}, "on_each_pair's_order": {"agree": 49, "disagree": 3, "too_close_to_tell": 3}}, "r²SCAN+rVV10 against r²SCAN": {"on_each_member's_sign": {"agree": 11, "disagree": 0}, "on_each_pair's_order": {"agree": 54, "disagree": 0, "too_close_to_tell": 1}, "mean_difference": 0.0236, "mean_absolute_difference_as_percent_of_the_mean_size": 2.1, "mean_absolute_difference_in_changes_between_members_as_percent_of_their_mean_size": 2.7}, "PBEsol against r²SCAN": {"on_each_member's_sign": {"agree": 11, "disagree": 0}, "on_each_pair's_order": {"agree": 49, "disagree": 2, "too_close_to_tell": 4}, "mean_difference": 0.00636, "mean_absolute_difference_as_percent_of_the_mean_size": 9.6, "mean_absolute_difference_in_changes_between_members_as_percent_of_their_mean_size": 17.5}, "RPBE against r²SCAN": {"on_each_member's_sign": {"agree": 11, "disagree": 0}, "on_each_pair's_order": {"agree": 52, "disagree": 1, "too_close_to_tell": 2}, "mean_difference": -0.0945, "mean_absolute_difference_as_percent_of_the_mean_size": 8.7, "mean_absolute_difference_in_changes_between_members_as_percent_of_their_mean_size": 14.5}}}, {"quantity": "log₁₀ of a lone interstitial's diffusivity in m²/s, in the fastest direction at 400 °C, by transition-state theory with the guest's own vibrations", "methods_and_checks": [{"for": ["H"], "about": "Calculated in VASP, in an ideal crystal, at r²SCAN's structures, which began from learned potentials' searches. The other methods are single points. A check against measurements of hydrogen in compounds had too few cases for a verdict."}, {"for": ["He", "F", "P", "S", "Cl", "Br", "I"], "about": "Calculated in VASP, in an ideal crystal, at r²SCAN's structures, which began from learned potentials' searches. The other methods are single points. We found no sound measurement for this sort of guest and host, so these values are unchecked."}, {"for": ["B", "N", "O"], "about": "Calculated in VASP, in an ideal crystal, at r²SCAN's structures, which began from learned potentials' searches. The other methods are single points. A check against measurements of B, C, N or O in compounds had too few cases for a verdict."}], "members": [{"member": "H", "note": "Its own record lists a doubt.", "r²SCAN": -8.9, "r²SCAN+rVV10": -9.0, "PBEsol": -9.4, "RPBE": -8.9}, {"member": "He", "note": "With vacancies in equilibrium, r²SCAN has at most about 10^-14 of the guests as interstitials at 400 °C. Its own record lists a doubt.", "r²SCAN": -8.4, "r²SCAN+rVV10": -8.4, "PBEsol": -8.7, "RPBE": -8.5}, {"member": "B", "note": "With vacancies in equilibrium, r²SCAN has at most about 10^-4 of the guests as interstitials at 400 °C. Its own record lists a doubt.", "r²SCAN": -24.0, "r²SCAN+rVV10": -24.2, "PBEsol": -22.3, "RPBE": -21.1}, {"member": "N", "note": "Its own record lists a doubt.", "r²SCAN": -13.5, "r²SCAN+rVV10": -13.7, "PBEsol": -14.4, "RPBE": -13.6}, {"member": "O", "note": "Its own record lists a doubt.", "r²SCAN": -12.5, "r²SCAN+rVV10": -12.5, "PBEsol": -12.8, "RPBE": -12.2}, {"member": "F", "note": "With vacancies in equilibrium, r²SCAN has at most about 10^-14 of the guests as interstitials at 400 °C. Its own record lists a doubt.", "r²SCAN": -10.6, "r²SCAN+rVV10": -10.4, "PBEsol": -9.3, "RPBE": -9.5}, {"member": "P", "note": "With vacancies in equilibrium, r²SCAN has at most about 10^-40 of the guests as interstitials at 400 °C. Its own record lists a doubt.", "r²SCAN": -15.6, "r²SCAN+rVV10": -15.9, "PBEsol": -16.4, "RPBE": -15.2}, {"member": "S", "note": "With vacancies in equilibrium, r²SCAN has at most about 10^-36 of the guests as interstitials at 400 °C. Its own record lists a doubt.", "r²SCAN": -14.9, "r²SCAN+rVV10": -15.1, "PBEsol": -14.6, "RPBE": -13.7}, {"member": "Cl", "note": "With vacancies in equilibrium, r²SCAN has at most about 10^-34 of the guests as interstitials at 400 °C. Its own record lists a doubt.", "r²SCAN": -16.0, "r²SCAN+rVV10": -16.0, "PBEsol": -17.4, "RPBE": -15.9}, {"member": "Br", "note": "In its lowest form the guest has taken a host atom's site, and pushed that atom out. In the lowest interstitial at least one of the host's atoms has left its own site, which may take a high barrier. The values assume that such an atom stays near, though it may go off altogether and leave the guest with a vacancy. With vacancies in equilibrium, r²SCAN has at most about 10^-35 of the guests as interstitials at 400 °C. Its own record lists a doubt.", "r²SCAN": -20.0, "r²SCAN+rVV10": -20.1, "PBEsol": -18.2, "RPBE": -18.3}, {"member": "I", "note": "In its lowest form the guest has taken a host atom's site, and pushed that atom out. With vacancies in equilibrium, r²SCAN has at most about 10^-38 of the guests as interstitials at 400 °C. Its own record lists a doubt.", "r²SCAN": -32.5, "r²SCAN+rVV10": -33.0, "PBEsol": -32.8, "RPBE": -31.3}], "agreement": {"margin": 0.3, "all methods": {"on_each_member's_sign": {"agree": 11, "disagree": 0}, "on_each_pair's_order": {"agree": 52, "disagree": 0, "too_close_to_tell": 3}}, "r²SCAN+rVV10 against r²SCAN": {"on_each_member's_sign": {"agree": 11, "disagree": 0}, "on_each_pair's_order": {"agree": 54, "disagree": 0, "too_close_to_tell": 1}, "mean_difference": -0.127, "mean_absolute_difference_as_percent_of_the_mean_size": 1.0, "mean_absolute_difference_in_changes_between_members_as_percent_of_their_mean_size": 2.7}, "PBEsol against r²SCAN": {"on_each_member's_sign": {"agree": 11, "disagree": 0}, "on_each_pair's_order": {"agree": 53, "disagree": 0, "too_close_to_tell": 2}, "mean_difference": 0.0545, "mean_absolute_difference_as_percent_of_the_mean_size": 5.4, "mean_absolute_difference_in_changes_between_members_as_percent_of_their_mean_size": 15.7}, "RPBE against r²SCAN": {"on_each_member's_sign": {"agree": 11, "disagree": 0}, "on_each_pair's_order": {"agree": 54, "disagree": 0, "too_close_to_tell": 1}, "mean_difference": 0.791, "mean_absolute_difference_as_percent_of_the_mean_size": 5.1, "mean_absolute_difference_in_changes_between_members_as_percent_of_their_mean_size": 13.2}}}]}